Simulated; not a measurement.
{"formula": "MgAu2F12", "space_group": "P-4m2", "property": "Mössbauer parameters", "of": {"nucleus": "197Au"}, "method": {"name": "r²SCAN+rVV10", "program": "dft", "known_error": "Those of linear gold(I) were 11 to 38% too small, and those of square-planar gold(III) up to 1.9 mm/s off, most of all where the measured one is near zero."}, "notes": ["Spin–orbit coupling is left out, which can move the gradients at and beside Au. In our tests it moved some heavy elements' by next to nothing, and Bi's in Bi₂Se₃ by over half.", "The remaining notes are on the crystal's structure and ground state.", "In our tests on compounds of Rh, Ir, Pd, Pt or Au with oxygen or a halogen, the gap in r²SCAN+rVV10 was typically 30 to 50% narrower than HSE06's, which may itself be too wide."], "caution": "The crystal's structure or ground state is in some doubt; see the notes after the results.", "values": {"sites": {"Au": {"isomer_shift_mm_per_s": null, "quadrupole_splitting_mm_per_s": -1.94, "Vzz_1e21_V_per_m2": -18.3, "asymmetry": 0.02, "Vzz_axis": "along c (towards a neighbouring F)"}}}, "structure": {"cell": {"a": 5.925, "c": 6.419}, "sites": [["Mg", "1a", 0, 0, 0], ["Au", "2g", 0, 0.5, 0.2173], ["F", "2g", 0, 0.5, 0.5123], ["F", "2g", 0, 0.5, 0.9209], ["F", "8l", 0.2012, 0.2461, 0.205]], "relaxed_in": "r²SCAN+rVV10", "starting_structure": "a calculated one from the Materials Project"}, "ground_state": {"method": "r²SCAN+rVV10", "program": "dft", "energy_above_hull_meV_per_atom": 141, "magnetic_order": "none"}, "notes_on_the_results": {"notes": ["The parameters are for atoms at rest. Velocities are for the γ ray of 77.3 keV. The splitting has the sign of eQVzz, for the ground level's tabulated quadrupole moment Q of +547 mb (Stone, IAEA, INDC(NDS)-0833, 2021).", "At Au the isomer shift comes out as +0.74 mm/s.", "By Löwdin's projections in the DFT code, Au's d orbitals hold 8.26 electrons, and dxy + dx²−y² − (dxz + dyz)/2 − dz² is −0.04, with z along the axis of Vzz. These counts move charge from anions to cations, so they compare only between sites with like neighbours, and to about 0.03 electron. A positive imbalance makes Vzz more positive, but uneven p orbitals, which aren't counted, often outweigh it.", "The isomer shift is against a source in Pt, from the density at the nucleus by a straight line that is fitted to the measured shifts of 12 sites. It misses those by nearly a fifth of their range, so the shift isn't given as a value.", "The remaining notes are on the crystal's structure and ground state.", "The crystal lies 141 meV per atom above another structure of this formula, one built by analogy with a form of CdAu₂F₁₂, in space group C2/c."]}, "run_times": {"this_property": ["r²SCAN+rVV10 single point with electric field gradients (15 atoms, 192 k-points): 34 s on 4 vCPUs (Intel Xeon).", "r²SCAN+rVV10 single point (15 atoms, 192 k-points): 47 s on 4 vCPUs (Intel Xeon).", "Together these used 5.4 vCPU-minutes."]}}